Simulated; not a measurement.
{"formula": "VFeRh14", "space_group": "P4/mmm", "property": "electric field gradients and quadrupole couplings", "method": {"name": "r²SCAN", "program": "dft", "known_error": "In our tests on 74 crystals, none a known magnet or with a U, 83 quadrupole couplings lay typically 10% from the measured ones, but small ones can be far off, and in four salts with nearly degenerate d orbitals Fe's Mössbauer splittings were mostly 1.6 to 3 times too large."}, "notes": ["The gradients are for atoms at rest. Vzz is the tensor's principal value of largest size. A coupling is the size of eQVzz/h, for the isotope's tabulated quadrupole moment Q (Stone, IAEA, INDC(NDS)-0833, 2021). A site's number counts its element's sites in the structure's order.", "The gradients are those of the magnetic state, whose order, uneven filling of the orbitals or slight distortion can give a site a gradient or an asymmetry that the structure's symmetry forbids. Where it makes a site's atoms differ, the largest is given. An NQR line leaves out the hyperfine field of that order, which would split it.", "The remaining notes are on the crystal's structure and ground state.", "r²SCAN puts the magnetic metals Cr, Fe and Co too low in energy beside many of their compounds, so one that has been made can seem unstable, most of all where that element is among its competing phases.", "r²SCAN can give a metal moments that are too large, or that the real one lacks, and can choose the wrong order."], "caution": "Some of these results are doubtful; see the notes after them.", "values": {"sites": {"V": {"Vzz_1e21_V_per_m2": -1.08, "asymmetry": 0.0, "Vzz_axis": "along c", "isotope": "51V", "quadrupole_coupling_size_MHz": 1.35, "highest_NQR_line_MHz": 0.29}, "Fe": {"Vzz_1e21_V_per_m2": -0.5, "asymmetry": 0.0}, "Rh1": {"Vzz_1e21_V_per_m2": null}, "Rh2": {"Vzz_1e21_V_per_m2": null}, "Rh3": {"Vzz_1e21_V_per_m2": null}, "Rh4": {"Vzz_1e21_V_per_m2": 3.6, "asymmetry": 0.07}, "Rh5": {"Vzz_1e21_V_per_m2": 0.94, "asymmetry": 0.21}}}, "structure": {"cell": {"a": 5.359, "c": 7.57}, "sites": [["V", "1a", 0, 0, 0], ["Fe", "1c", 0.5, 0.5, 0], ["Rh", "1b", 0, 0, 0.5], ["Rh", "1d", 0.5, 0.5, 0.5], ["Rh", "2e", 0, 0.5, 0.5], ["Rh", "2f", 0, 0.5, 0], ["Rh", "8r", 0.2488, 0.2488, 0.2463]], "relaxed_in": "r²SCAN", "starting_structure": "a calculated one from the Alexandria database"}, "ground_state": {"method": "r²SCAN", "program": "dft", "energy_above_hull_meV_per_atom": 18, "magnetic_order": "antiferromagnetic"}, "notes_on_the_results": {"notes": ["In 10²¹ V/m², Vzz comes out as −0.6 (asymmetry 0.00) at Rh1, −0.01 (asymmetry 0.00) at Rh2 and −0.31 (asymmetry 0.38) at Rh3. That isn't given as a value, since it changes much with the k-points.", "By Löwdin's projections, V's d orbitals hold 3.76 electrons, and dxy + dx²−y² − (dxz + dyz)/2 − dz² is −0.06, with z along the axis of Vzz. These counts move charge from anions to cations, so they compare only between sites with like neighbours, and to about 0.03 electron. A positive imbalance makes Vzz more positive, but uneven p orbitals, which aren't counted, often outweigh it.", "At Fe, Rh4 and Rh5, a coarser mesh of k-points may change the gradient by up to a quarter, or by 0.04 × 10²¹ V/m² where it is small."]}, "run_times": {"this_property": ["r²SCAN single point with electric field gradients, 2 runs (32 atoms, spin-polarised): 46 s (250 k-points) and 96 s (128 k-points) on 16 vCPUs.", "r²SCAN single point (32 atoms, 360 k-points, spin-polarised): 3.6 min on 16 vCPUs (Intel Xeon).", "Together these used 95 vCPU-minutes."]}}